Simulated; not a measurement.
{"material": "amorphous Si₀.₅Zr₀.₅O₁.₄₅N₀.₃₆ on InAs", "family": "amorphous insulators on silicon, germanium and other cubic channels", "design": {"channel": "InAs", "host": "Zr", "guest": "Si", "share": 0.5, "nitrogen": 0.2}, "what": "one periodic stack of amorphous Si₀.₅Zr₀.₅O₁.₄₅N₀.₃₆ and InAs(001), with two interfaces", "formula": "In48Zr30As40N24O96Si30", "method": "A stack is periodic, with two abrupt interfaces on InAs(001), and has no native oxide, interlayer, hydrogen or fixed charge. Both of the channel's faces end in In. The insulator has just enough extra anions to take the electrons of the faces' cut bonds. The insulator was melted and quenched between the faces by the learned potential PET-MAD, with every mass set to 25 u, under restraints that keep the channel whole, its back bonds free of anions, the anions apart and the film unpolarised. Then r²SCAN relaxed it for up to about eight steps at one k-point, with the channel's inner planes held, and lined up the two sides by the potentials at their atoms. The insulator's edges are medians over 6 cells of the glass alone, which PET-MAD quenched and r²SCAN relaxed. They are from PBE0 with 1/ε∞ of exact exchange, in one snapshot of PET-MAD's zero-point and 300 K vibrations. The channel's edges are HSE06's at r²SCAN's lattice, with the valence edge raised as spin–orbit coupling raises r²SCAN's. The code is our DFT code, but for the channel's lattice and spin–orbit shift and the glass's ε∞, which are VASP's.", "check_against_measurements": {"summary": "This method failed its check, against internal photoemission from one group on 12 channels and photoemission from seven groups on silicon. Between channels, a change in the insulator's conduction edge over the channel's valence edge was 0.68 eV off (root mean square), where 0.5 was allowed and predicting no change gives 0.70. A change of insulator was 0.69 eV off for electrons, against 0.64, and 0.87 for holes, against 0.92. Without silica, both were about twice as far off as predicting no change. Against internal photoemission, the conduction edges of insulators other than silica lay 0.5 eV too low on silicon, on average, and 0.5 eV too high on germanium. Barriers for holes were 0.7 eV too high on average, and Al₂O₃'s and HfO₂'s on silicon 0.9 to 2.3 eV too high. Nine of the alloy channels weren't compared, SiGe among them. The channel's gap, which the barrier for electrons subtracts, is unchecked, as are the density, the permittivity and the bonds.", "properties": {}}, "caveats": ["The potential feels no long-range field, and it sets where the ions near the interface end up, and so the interface's dipole. Melting eight pairs again in r²SCAN moved their mean barriers by up to 0.7 eV, and the standard errors leave that out.", "A stack has a gap if r²SCAN gives it over 0.3 eV at its one k-point. The others are averaged in, and the mean is unsound if they are the majority.", "By our own rule, a cell is partly crystallised if its cations' strongest Bragg peak is over half a perfect crystal's. Glassy ones have 0.15 to 0.4 of it, and some lie between.", "The hybrid's gaps of these glasses can miss those of real films by about 2 eV either way. Silica's is 9.9 eV against a measured 8.9 (Afanas'ev and Stesmans, 2000)."], "this_stack": {"electron_barrier_ev": 3.312, "hole_barrier_ev": 2.208, "r2scan_gap_at_one_k_point_ev": 1.236}, "mean_of_all_stacks": {"electron_barrier_ev": 3.682, "hole_barrier_ev": 1.838, "percent_with_a_gap": 80.0}, "partly_crystallised": false, "strongest_bragg_peak_of_the_cations": 0.261, "mean_atom_of_the_channel_faces": {"bonds_to_insulator_anions": 2.062, "bonds_to_insulator_cations": 0.188, "bonds_along_the_face": 0.0, "share_with_under_four_bonds": 0.062}, "largest_force_left_ev_angstrom": 0.066, "quench_ps": 13.8, "structure_from_learned_potential": {"lattice_angstrom": [[12.219, 0.0, 0.0], [0.0, 12.219, 0.0], [0.0, 0.0, 33.499]], "sites_fractional": [["In", 0.0056, 0.9942, 0.4735], ["In", 0.2507, 0.2602, 0.4442], ["In", 0.0133, 0.516, 0.4516], ["In", 0.262, 0.7541, 0.4427], ["In", 0.5165, 0.0268, 0.4435], ["In", 0.7775, 0.2919, 0.4583], ["In", 0.557, 0.5484, 0.4627], ["In", 0.7785, 0.7679, 0.4647], ["As", 0.1243, 0.3867, 0.4039], ["As", 0.3756, 0.1308, 0.4024], ["As", 0.1236, 0.8928, 0.4137], ["As", 0.4043, 0.6247, 0.4095], ["As", 0.6323, 0.3891, 0.4126], ["As", 0.8842, 0.1283, 0.4209], ["As", 0.6414, 0.8764, 0.4131], ["As", 0.8814, 0.6434, 0.4104], ["In", 0.999, 0.2471, 0.3658], ["In", 0.2487, 0.9997, 0.3625], ["In", 0.0071, 0.7596, 0.3648], ["In", 0.2622, 0.5098, 0.3642], ["In", 0.5116, 0.2635, 0.3639], ["In", 0.7596, 0.009, 0.3671], ["In", 0.5126, 0.7588, 0.3639], ["In", 0.7582, 0.5085, 0.3655], ["As", 0.125, 0.125, 0.3191], ["As", 0.375, 0.375, 0.3191], ["As", 0.125, 0.625, 0.3191], ["As", 0.375, 0.875, 0.3191], ["As", 0.625, 0.125, 0.3191], ["As", 0.875, 0.375, 0.3191], ["As", 0.625, 0.625, 0.3191], ["As", 0.875, 0.875, 0.3191], ["In", 0.0, 0.0, 0.2736], ["In", 0.25, 0.25, 0.2736], ["In", 0.0, 0.5, 0.2736], ["In", 0.25, 0.75, 0.2736], ["In", 0.5, 0.0, 0.2736], ["In", 0.75, 0.25, 0.2736], ["In", 0.5, 0.5, 0.2736], ["In", 0.75, 0.75, 0.2736], ["As", 0.125, 0.375, 0.228], ["As", 0.375, 0.125, 0.228], ["As", 0.125, 0.875, 0.228], ["As", 0.375, 0.625, 0.228], ["As", 0.625, 0.375, 0.228], ["As", 0.875, 0.125, 0.228], ["As", 0.625, 0.875, 0.228], ["As", 0.875, 0.625, 0.228], ["In", 0.0, 0.25, 0.1824], ["In", 0.25, 0.0, 0.1824], ["In", 0.0, 0.75, 0.1824], ["In", 0.25, 0.5, 0.1824], ["In", 0.5, 0.25, 0.1824], ["In", 0.75, 0.0, 0.1824], ["In", 0.5, 0.75, 0.1824], ["In", 0.75, 0.5, 0.1824], ["As", 0.125, 0.125, 0.1368], ["As", 0.375, 0.375, 0.1368], ["As", 0.125, 0.625, 0.1368], ["As", 0.375, 0.875, 0.1368], ["As", 0.625, 0.125, 0.1368], ["As", 0.875, 0.375, 0.1368], ["As", 0.625, 0.625, 0.1368], ["As", 0.875, 0.875, 0.1368], ["In", 0.0047, 0.9962, 0.093], ["In", 0.2611, 0.2359, 0.0906], ["In", 0.9895, 0.5111, 0.0927], ["In", 0.2526, 0.749, 0.0918], ["In", 0.5007, 0.9936, 0.0895], ["In", 0.7384, 0.2603, 0.0933], ["In", 0.4966, 0.5019, 0.091], ["In", 0.7474, 0.7511, 0.088], ["As", 0.1216, 0.3752, 0.0531], ["As", 0.375, 0.1064, 0.0408], ["As", 0.1098, 0.8579, 0.0469], ["As", 0.3883, 0.6401, 0.0451], ["As", 0.6024, 0.3614, 0.0453], ["As", 0.8699, 0.125, 0.0554], ["As", 0.6154, 0.8649, 0.0387], ["As", 0.873, 0.6267, 0.0394], ["In", 0.961, 0.2823, 0.0177], ["In", 0.2479, 0.9557, 0.0015], ["In", 0.999, 0.7503, 0.9897], ["In", 0.2233, 0.5304, 0.018], ["In", 0.5161, 0.2066, 0.9898], ["In", 0.7415, 0.0169, 0.0073], ["In", 0.5165, 0.7349, 0.979], ["In", 0.734, 0.4892, 0.0045], ["N", 0.1553, 0.6767, 0.8149], ["Zr", 0.1238, 0.5558, 0.8539], ["Zr", 0.7612, 0.2614, 0.9385], ["O", 0.4274, 0.9466, 0.5183], ["Si", 0.6192, 0.2236, 0.7334], ["N", 0.5251, 0.4551, 0.5144], ["O", 0.2954, 0.3091, 0.9026], ["O", 0.6254, 0.7974, 0.6548], ["O", 0.4022, 0.7903, 0.6437], ["O", 0.4486, 0.7833, 0.565], ["Zr", 0.3012, 0.9034, 0.676], ["O", 0.941, 0.7566, 0.8503], ["O", 0.0924, 0.4622, 0.586], ["Si", 0.9036, 0.5309, 0.7421], ["O", 0.3066, 0.9723, 0.901], ["Zr", 0.8091, 0.9269, 0.5594], ["Zr", 0.2335, 0.8106, 0.8313], ["O", 0.7127, 0.476, 0.5737], ["Si", 0.8603, 0.9162, 0.9361], ["O", 0.1177, 0.0392, 0.7266], ["Si", 0.4212, 0.1114, 0.7461], ["O", 0.2619, 0.2414, 0.9707], ["Zr", 0.1381, 0.7721, 0.5915], ["Si", 0.7061, 0.7076, 0.6782], ["O", 0.1488, 0.1878, 0.8002], ["Si", 0.3583, 0.8391, 0.5348], ["Zr", 0.0907, 0.1177, 0.6647], ["Zr", 0.7497, 0.9896, 0.7723], ["O", 0.4678, 0.5994, 0.6722], ["O", 0.4771, 0.0688, 0.7889], ["Zr", 0.1739, 0.2102, 0.7431], ["Si", 0.8773, 0.8467, 0.7194], ["N", 0.2359, 0.1943, 0.5469], ["N", 0.4622, 0.1111, 0.94], ["N", 0.8141, 0.9676, 0.7113], ["Zr", 0.7969, 0.5238, 0.5228], ["O", 0.4201, 0.3178, 0.5583], ["O", 0.3064, 0.473, 0.5211], ["Zr", 0.2023, 0.0514, 0.5804], ["Zr", 0.2267, 0.3519, 0.6739], ["Zr", 0.2141, 0.6053, 0.5148], ["O", 0.2097, 0.9999, 0.6425], ["Si", 0.1116, 0.9104, 0.7406], ["O", 0.4896, 0.865, 0.9307], ["O", 0.2543, 0.6527, 0.5798], ["Zr", 0.7027, 0.722, 0.7713], ["Si", 0.3189, 0.2531, 0.5807], ["Si", 0.4515, 0.6379, 0.7943], ["Zr", 0.5266, 0.4847, 0.9373], ["O", 0.519, 0.1447, 0.7167], ["O", 0.1615, 0.616, 0.4584], ["O", 0.125, 0.1812, 0.474], ["O", 0.2698, 0.628, 0.7039], ["O", 0.855, 0.3696, 0.84], ["N", 0.3864, 0.4244, 0.6927], ["N", 0.4257, 0.5498, 0.7565], ["O", 0.733, 0.6118, 0.6452], ["Si", 0.9538, 0.4285, 0.8155], ["O", 0.7195, 0.0861, 0.6514], ["Zr", 0.2479, 0.6427, 0.9332], ["N", 0.6749, 0.1394, 0.9693], ["Zr", 0.402, 0.6607, 0.6065], ["Zr", 0.87, 0.7511, 0.6213], ["O", 0.5522, 0.1975, 0.6307], ["Si", 0.9667, 0.7627, 0.5313], ["O", 0.3324, 0.3869, 0.8226], ["O", 0.3155, 0.7649, 0.8864], ["Zr", 0.2112, 0.2591, 0.8461], ["O", 0.4007, 0.589, 0.8341], ["Zr", 0.0864, 0.0089, 0.9052], ["Zr", 0.3075, 0.1346, 0.9227], ["O", 0.6228, 0.5923, 0.9711], ["O", 0.0789, 0.4799, 0.5101], ["O", 0.1271, 0.4991, 0.6632], ["O", 0.3622, 0.1348, 0.602], ["N", 0.0986, 0.6547, 0.9005], ["O", 0.269, 0.5177, 0.8832], ["O", 0.5496, 0.321, 0.7555], ["Zr", 0.9803, 0.7152, 0.7938], ["Si", 0.5518, 0.0004, 0.5308], ["Zr", 0.1177, 0.6725, 0.693], ["N", 0.6739, 0.6491, 0.4967], ["Zr", 0.5983, 0.0273, 0.9166], ["O", 0.5719, 0.088, 0.4955], ["Si", 0.3015, 0.3521, 0.9493], ["O", 0.5922, 0.427, 0.644], ["Zr", 0.769, 0.4509, 0.6532], ["Si", 0.3746, 0.4771, 0.8567], ["N", 0.3156, 0.7459, 0.5021], ["Si", 0.9421, 0.2932, 0.8664], ["Zr", 0.849, 0.2495, 0.5626], ["O", 0.7271, 0.9173, 0.9284], ["O", 0.344, 0.2098, 0.7607], ["O", 0.9724, 0.5566, 0.8258], ["O", 0.1017, 0.8765, 0.7871], ["O", 0.5249, 0.0198, 0.8629], ["O", 0.913, 0.2914, 0.9129], ["O", 0.8254, 0.4819, 0.707], ["O", 0.1103, 0.864, 0.8745], ["O", 0.295, 0.8195, 0.9594], ["Zr", 0.3942, 0.3778, 0.7591], ["N", 0.017, 0.2706, 0.5402], ["O", 0.0747, 0.2648, 0.6947], ["Si", 0.4853, 0.0862, 0.6166], ["O", 0.8363, 0.0881, 0.561], ["O", 0.679, 0.2705, 0.692], ["Si", 0.8242, 0.0116, 0.6635], ["O", 0.0957, 0.7244, 0.5303], ["O", 0.6991, 0.1464, 0.7586], ["N", 0.0579, 0.3656, 0.8462], ["O", 0.0265, 0.6492, 0.6274], ["N", 0.8532, 0.8241, 0.7692], ["O", 0.8292, 0.6061, 0.7733], ["O", 0.9055, 0.6468, 0.5212], ["O", 0.9362, 0.0803, 0.6608], ["Si", 0.4213, 0.0476, 0.835], ["O", 0.2675, 0.3217, 0.6171], ["O", 0.5463, 0.6158, 0.5826], ["O", 0.2539, 0.8858, 0.5651], ["O", 0.4661, 0.8404, 0.7086], ["O", 0.5794, 0.6592, 0.8022], ["O", 0.167, 0.0376, 0.9554], ["O", 0.1476, 0.1459, 0.8845], ["Si", 0.0304, 0.4078, 0.5465], ["N", 0.6527, 0.9051, 0.5341], ["O", 0.2422, 0.4688, 0.9582], ["O", 0.412, 0.486, 0.6129], ["O", 0.0148, 0.8496, 0.713], ["O", 0.8514, 0.4478, 0.4734], ["O", 0.7596, 0.2847, 0.6206], ["N", 0.7639, 0.7519, 0.5763], ["O", 0.9025, 0.4306, 0.5563], ["O", 0.2131, 0.8385, 0.7223], ["N", 0.9534, 0.8076, 0.9318], ["O", 0.1491, 0.6533, 0.9825], ["O", 0.9211, 0.4616, 0.6342], ["Si", 0.0178, 0.7649, 0.8895], ["O", 0.8277, 0.9201, 0.6264], ["O", 0.6488, 0.6721, 0.7191], ["O", 0.9282, 0.1692, 0.8497], ["N", 0.4691, 0.983, 0.6486], ["O", 0.5427, 0.0563, 0.5744], ["O", 0.3844, 0.7537, 0.789], ["O", 0.6592, 0.3846, 0.9375], ["O", 0.086, 0.0501, 0.5304], ["N", 0.0126, 0.6176, 0.7342], ["Zr", 0.5571, 0.4511, 0.5739], ["Si", 0.3826, 0.5655, 0.7098], ["O", 0.8352, 0.3488, 0.9862], ["O", 0.2559, 0.1922, 0.6871], ["N", 0.8357, 0.7549, 0.6842], ["O", 0.3489, 0.1482, 0.8521], ["O", 0.877, 0.9369, 0.984], ["O", 0.7348, 0.1368, 0.8912], ["Si", 0.404, 0.3864, 0.5136], ["O", 0.7987, 0.0112, 0.8292], ["O", 0.7541, 0.2841, 0.5196], ["Si", 0.8406, 0.0788, 0.8674], ["O", 0.9454, 0.4205, 0.7675], ["Si", 0.3588, 0.8604, 0.9183], ["O", 0.3821, 0.3077, 0.477], ["Si", 0.04, 0.5119, 0.6266], ["Si", 0.6766, 0.2092, 0.648], ["Zr", 0.6226, 0.7399, 0.5476], ["O", 0.481, 0.4476, 0.8822], ["Si", 0.4728, 0.4686, 0.6558], ["O", 0.4313, 0.3705, 0.9639], ["Si", 0.1136, 0.184, 0.5221], ["O", 0.2288, 0.3685, 0.7396], ["O", 0.3524, 0.9395, 0.8192], ["Zr", 0.4614, 0.8893, 0.7669], ["N", 0.9164, 0.013, 0.9041], ["O", 0.1848, 0.7867, 0.6483], ["Si", 0.5116, 0.8593, 0.663], ["N", 0.9014, 0.8636, 0.5025], ["N", 0.6234, 0.8808, 0.774], ["N", 0.9773, 0.8261, 0.5782], ["O", 0.0937, 0.141, 0.6072], ["O", 0.3579, 0.0038, 0.7311], ["O", 0.419, 0.6194, 0.944]]}, "structure_after_r2scan": {"lattice_angstrom": [[12.219, 0.0, 0.0], [0.0, 12.219, 0.0], [0.0, 0.0, 33.499]], "sites_fractional": [["In", 0.0031, 0.9943, 0.4737], ["In", 0.2473, 0.2553, 0.445], ["In", 0.01, 0.5157, 0.4521], ["In", 0.2584, 0.7528, 0.4429], ["In", 0.5088, 0.0216, 0.4453], ["In", 0.7742, 0.2898, 0.4578], ["In", 0.5533, 0.5487, 0.4628], ["In", 0.776, 0.7677, 0.465], ["As", 0.1225, 0.3846, 0.405], ["As", 0.373, 0.1283, 0.4028], ["As", 0.1207, 0.8922, 0.414], ["As", 0.401, 0.6246, 0.4094], ["As", 0.6292, 0.389, 0.4126], ["As", 0.8818, 0.1261, 0.4209], ["As", 0.6374, 0.8758, 0.4138], ["As", 0.8788, 0.6426, 0.4104], ["In", 0.9977, 0.2455, 0.3665], ["In", 0.2465, 0.9976, 0.3628], ["In", 0.0061, 0.7583, 0.3652], ["In", 0.2598, 0.5076, 0.365], ["In", 0.5097, 0.2619, 0.3645], ["In", 0.7576, 0.0079, 0.3676], ["In", 0.5107, 0.7576, 0.3642], ["In", 0.7567, 0.507, 0.3659], ["As", 0.125, 0.125, 0.3191], ["As", 0.375, 0.375, 0.3191], ["As", 0.125, 0.625, 0.3191], ["As", 0.375, 0.875, 0.3191], ["As", 0.625, 0.125, 0.3191], ["As", 0.875, 0.375, 0.3191], ["As", 0.625, 0.625, 0.3191], ["As", 0.875, 0.875, 0.3191], ["In", 0.0, 0.0, 0.2736], ["In", 0.25, 0.25, 0.2736], ["In", 0.0, 0.5, 0.2736], ["In", 0.25, 0.75, 0.2736], ["In", 0.5, 0.0, 0.2736], ["In", 0.75, 0.25, 0.2736], ["In", 0.5, 0.5, 0.2736], ["In", 0.75, 0.75, 0.2736], ["As", 0.125, 0.375, 0.228], ["As", 0.375, 0.125, 0.228], ["As", 0.125, 0.875, 0.228], ["As", 0.375, 0.625, 0.228], ["As", 0.625, 0.375, 0.228], ["As", 0.875, 0.125, 0.228], ["As", 0.625, 0.875, 0.228], ["As", 0.875, 0.625, 0.228], ["In", 0.0, 0.25, 0.1824], ["In", 0.25, 0.0, 0.1824], ["In", 0.0, 0.75, 0.1824], ["In", 0.25, 0.5, 0.1824], ["In", 0.5, 0.25, 0.1824], ["In", 0.75, 0.0, 0.1824], ["In", 0.5, 0.75, 0.1824], ["In", 0.75, 0.5, 0.1824], ["As", 0.125, 0.125, 0.1368], ["As", 0.375, 0.375, 0.1368], ["As", 0.125, 0.625, 0.1368], ["As", 0.375, 0.875, 0.1368], ["As", 0.625, 0.125, 0.1368], ["As", 0.875, 0.375, 0.1368], ["As", 0.625, 0.625, 0.1368], ["As", 0.875, 0.875, 0.1368], ["In", 0.0042, 0.9967, 0.0923], ["In", 0.2611, 0.2361, 0.0903], ["In", 0.9897, 0.5096, 0.092], ["In", 0.2534, 0.7483, 0.0913], ["In", 0.5002, 0.9936, 0.089], ["In", 0.74, 0.2592, 0.0924], ["In", 0.4976, 0.5009, 0.0904], ["In", 0.7477, 0.7504, 0.0872], ["As", 0.1203, 0.3731, 0.0522], ["As", 0.373, 0.1056, 0.0404], ["As", 0.1076, 0.8552, 0.0468], ["As", 0.3891, 0.6396, 0.0441], ["As", 0.6013, 0.3584, 0.0446], ["As", 0.8727, 0.1265, 0.0535], ["As", 0.6135, 0.863, 0.0385], ["As", 0.8724, 0.6244, 0.0385], ["In", 0.9649, 0.2805, 0.0133], ["In", 0.2462, 0.9527, 0.0013], ["In", 0.9988, 0.7486, 0.9889], ["In", 0.2236, 0.5286, 0.0175], ["In", 0.5149, 0.2036, 0.989], ["In", 0.7413, 0.0147, 0.0073], ["In", 0.5137, 0.7312, 0.9784], ["In", 0.732, 0.4871, 0.0036], ["N", 0.1534, 0.6732, 0.8141], ["Zr", 0.1217, 0.5529, 0.8531], ["Zr", 0.7577, 0.258, 0.9383], ["O", 0.4263, 0.9432, 0.5175], ["Si", 0.6162, 0.2197, 0.7331], ["N", 0.5233, 0.4518, 0.5136], ["O", 0.2921, 0.3053, 0.9024], ["O", 0.6198, 0.7921, 0.6546], ["O", 0.3972, 0.7861, 0.6436], ["O", 0.445, 0.782, 0.5655], ["Zr", 0.2963, 0.8992, 0.6756], ["O", 0.9387, 0.754, 0.8497], ["O", 0.088, 0.4584, 0.586], ["Si", 0.9006, 0.5283, 0.7424], ["O", 0.3037, 0.9692, 0.901], ["Zr", 0.8082, 0.926, 0.5593], ["Zr", 0.2316, 0.8061, 0.8311], ["O", 0.7086, 0.4731, 0.5714], ["Si", 0.859, 0.9141, 0.9355], ["O", 0.1126, 0.0346, 0.7262], ["Si", 0.4184, 0.1069, 0.7455], ["O", 0.2606, 0.2377, 0.9705], ["Zr", 0.1341, 0.7681, 0.5912], ["Si", 0.7009, 0.7024, 0.678], ["O", 0.1479, 0.183, 0.7998], ["Si", 0.3557, 0.837, 0.5348], ["Zr", 0.0861, 0.1139, 0.6642], ["Zr", 0.7477, 0.9862, 0.7716], ["O", 0.4657, 0.596, 0.6715], ["O", 0.4735, 0.065, 0.7885], ["Zr", 0.17, 0.2059, 0.7426], ["Si", 0.8723, 0.8432, 0.7183], ["N", 0.2329, 0.1924, 0.5464], ["N", 0.4603, 0.1084, 0.9394], ["N", 0.8094, 0.9641, 0.7098], ["Zr", 0.7941, 0.5238, 0.5219], ["O", 0.4179, 0.3147, 0.5575], ["O", 0.3045, 0.469, 0.5197], ["Zr", 0.1999, 0.0493, 0.5803], ["Zr", 0.2234, 0.3481, 0.6737], ["Zr", 0.2126, 0.6022, 0.5146], ["O", 0.2054, 0.9957, 0.6419], ["Si", 0.106, 0.9056, 0.7398], ["O", 0.4873, 0.8624, 0.9306], ["O", 0.251, 0.6495, 0.5792], ["Zr", 0.6992, 0.7184, 0.7716], ["Si", 0.3161, 0.2511, 0.5801], ["Si", 0.4471, 0.6346, 0.7939], ["Zr", 0.5241, 0.4817, 0.9363], ["O", 0.5174, 0.139, 0.7164], ["O", 0.159, 0.6145, 0.4584], ["O", 0.1198, 0.1757, 0.4739], ["O", 0.2671, 0.6241, 0.7028], ["O", 0.8509, 0.3694, 0.8408], ["N", 0.3828, 0.4216, 0.6922], ["N", 0.4227, 0.5465, 0.756], ["O", 0.7266, 0.6061, 0.6452], ["Si", 0.9499, 0.4259, 0.8157], ["O", 0.7148, 0.0834, 0.6499], ["Zr", 0.2461, 0.6395, 0.933], ["N", 0.6728, 0.1348, 0.9687], ["Zr", 0.3988, 0.6573, 0.6061], ["Zr", 0.865, 0.7473, 0.6208], ["O", 0.5462, 0.1944, 0.6308], ["Si", 0.9653, 0.761, 0.5303], ["O", 0.3283, 0.3827, 0.8223], ["O", 0.3144, 0.7621, 0.8861], ["Zr", 0.2073, 0.2546, 0.8459], ["O", 0.3968, 0.5845, 0.8337], ["Zr", 0.084, 0.0045, 0.9052], ["Zr", 0.3056, 0.1316, 0.9226], ["O", 0.6206, 0.5898, 0.9702], ["O", 0.0765, 0.4773, 0.51], ["O", 0.1212, 0.4944, 0.6632], ["O", 0.3584, 0.1319, 0.6013], ["N", 0.0969, 0.6518, 0.8995], ["O", 0.2656, 0.5136, 0.8829], ["O", 0.5457, 0.3167, 0.7549], ["Zr", 0.9781, 0.7134, 0.7932], ["Si", 0.5501, 0.9981, 0.5309], ["Zr", 0.1141, 0.667, 0.6925], ["N", 0.6718, 0.6485, 0.4961], ["Zr", 0.5966, 0.0235, 0.916], ["O", 0.5693, 0.0866, 0.4959], ["Si", 0.2989, 0.3491, 0.949], ["O", 0.5883, 0.4229, 0.6434], ["Zr", 0.7643, 0.4464, 0.654], ["Si", 0.3708, 0.4727, 0.8564], ["N", 0.3146, 0.7425, 0.5021], ["Si", 0.938, 0.2901, 0.8661], ["Zr", 0.8442, 0.2482, 0.5623], ["O", 0.7257, 0.914, 0.9281], ["O", 0.3411, 0.2057, 0.7593], ["O", 0.971, 0.5541, 0.8254], ["O", 0.0936, 0.8698, 0.7861], ["O", 0.5218, 0.0155, 0.8624], ["O", 0.9105, 0.286, 0.9128], ["O", 0.8214, 0.4802, 0.7074], ["O", 0.1089, 0.861, 0.8737], ["O", 0.2929, 0.8163, 0.9591], ["Zr", 0.3905, 0.3739, 0.759], ["N", 0.0131, 0.2678, 0.5399], ["O", 0.0709, 0.26, 0.6948], ["Si", 0.4804, 0.0826, 0.6165], ["O", 0.8356, 0.086, 0.5606], ["O", 0.6759, 0.2667, 0.6915], ["Si", 0.8197, 0.0092, 0.6624], ["O", 0.0942, 0.7232, 0.5296], ["O", 0.6976, 0.144, 0.7584], ["N", 0.0539, 0.3613, 0.8457], ["O", 0.0214, 0.6441, 0.6269], ["N", 0.8488, 0.8221, 0.7682], ["O", 0.827, 0.6039, 0.7737], ["O", 0.904, 0.6461, 0.5189], ["O", 0.9314, 0.0784, 0.6594], ["Si", 0.4182, 0.0441, 0.8347], ["O", 0.2659, 0.3197, 0.6167], ["O", 0.542, 0.6131, 0.5812], ["O", 0.2509, 0.883, 0.5645], ["O", 0.4623, 0.8362, 0.7084], ["O", 0.5747, 0.6579, 0.8022], ["O", 0.1654, 0.0342, 0.9552], ["O", 0.1449, 0.1409, 0.884], ["Si", 0.0266, 0.4049, 0.5462], ["N", 0.6518, 0.9036, 0.5339], ["O", 0.2385, 0.4653, 0.958], ["O", 0.409, 0.4835, 0.6123], ["O", 0.0097, 0.8455, 0.7119], ["O", 0.8471, 0.4455, 0.4729], ["O", 0.753, 0.2825, 0.6199], ["N", 0.7603, 0.746, 0.5755], ["O", 0.8989, 0.4291, 0.5553], ["O", 0.2088, 0.8346, 0.7221], ["N", 0.9538, 0.8071, 0.9311], ["O", 0.1478, 0.6508, 0.9821], ["O", 0.9159, 0.4554, 0.6341], ["Si", 0.0165, 0.7622, 0.8886], ["O", 0.8235, 0.9169, 0.6255], ["O", 0.6451, 0.6684, 0.7194], ["O", 0.9216, 0.1676, 0.8484], ["N", 0.4637, 0.9788, 0.6482], ["O", 0.5391, 0.0531, 0.5746], ["O", 0.3798, 0.7504, 0.7889], ["O", 0.6556, 0.3807, 0.9373], ["O", 0.0837, 0.0475, 0.5311], ["N", 0.01, 0.6138, 0.7343], ["Zr", 0.5538, 0.4485, 0.5732], ["Si", 0.3802, 0.5625, 0.7093], ["O", 0.8318, 0.346, 0.9855], ["O", 0.2515, 0.1885, 0.686], ["N", 0.8302, 0.7505, 0.6835], ["O", 0.3466, 0.1448, 0.852], ["O", 0.8761, 0.9354, 0.9832], ["O", 0.7309, 0.1327, 0.8907], ["Si", 0.4029, 0.3826, 0.5127], ["O", 0.7939, 0.0064, 0.8291], ["O", 0.7515, 0.2765, 0.5186], ["Si", 0.8368, 0.0757, 0.8668], ["O", 0.9401, 0.4173, 0.7678], ["Si", 0.3568, 0.8576, 0.918], ["O", 0.3814, 0.3034, 0.4762], ["Si", 0.0344, 0.5074, 0.6265], ["Si", 0.6712, 0.2064, 0.6473], ["Zr", 0.6195, 0.7384, 0.5472], ["O", 0.4771, 0.4418, 0.8816], ["Si", 0.4689, 0.4649, 0.6553], ["O", 0.4281, 0.3691, 0.9634], ["Si", 0.1099, 0.1815, 0.5223], ["O", 0.2257, 0.3639, 0.7392], ["O", 0.3484, 0.9366, 0.8192], ["Zr", 0.4577, 0.8854, 0.7666], ["N", 0.914, 0.0104, 0.9031], ["O", 0.1792, 0.7828, 0.6479], ["Si", 0.5066, 0.8552, 0.6628], ["N", 0.8999, 0.8624, 0.502], ["N", 0.6203, 0.8783, 0.7728], ["N", 0.9727, 0.8211, 0.5776], ["O", 0.0916, 0.1399, 0.6071], ["O", 0.3536, 0.0, 0.7306], ["O", 0.4159, 0.6159, 0.9431]]}, "definitions": "The barrier for holes is the channel's valence edge less the insulator's, and that for electrons is the insulator's conduction edge less the channel's. By our own rule, the glass's valence edge passes over one filled level for every 20 anions, which in oxides usually puts it 0.2 to 0.7 eV under the highest, and with nitrogen can put it further. Its conduction edge passes over up to as many empty levels that are spread over fewer than ten atoms.", "run_times": ["r²SCAN and HSE06 on the channel's crystal in our DFT code (8 atoms): 52 s on 16 vCPUs (AMD EPYC).", "melt, quench and vibrations of the glass with PET-MAD, 6 runs (107 atoms): 1,983 to 2,077 s each on 4 vCPUs (AMD EPYC).", "r²SCAN relaxation of the glass in our DFT code, 6 runs (107 atoms): 164 to 730 s each on 16 vCPUs (AMD EPYC, Intel Xeon).", "levels of the glass in our DFT code, once with HSE06 and twice with dielectric-dependent PBE0, 6 runs (107 atoms): 337 to 569 s each on 16 vCPUs (Intel Xeon).", "melt and quench of the insulator on the channel with PET-MAD, 10 runs (268 atoms): 1,039 to 1,784 s each on 16 vCPUs (AMD EPYC).", "r²SCAN relaxation of the stack in our DFT code, 10 runs (268 atoms): 367 to 1,084 s each on 16 vCPUs (AMD EPYC, Intel Xeon)."]}